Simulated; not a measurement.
{"formula": "K2Pt(PO4)2", "space_group": "P-3", "property": "electric field gradients and quadrupole couplings", "method": {"name": "r²SCAN", "program": "dft", "known_error": "In our tests on 74 crystals, 83 quadrupole couplings of various elements lay typically 10% from the measured ones, and within 25% four times in five, though small ones can be far off."}, "notes": ["The gradients are for atoms at rest. Vzz is the tensor's principal value of largest size. A coupling is the size of eQVzz/h, for the isotope's tabulated quadrupole moment Q (Stone, IAEA, INDC(NDS)-0833, 2021). A site's number counts its element's sites in the structure's order.", "Spin–orbit coupling is left out, which can move the gradients at and beside Pt. In our tests it moved some heavy elements' by next to nothing, and Bi's in Bi₂Se₃ by over half.", "The remaining notes are on the crystal's structure and ground state.", "In our tests on compounds of Rh, Ir, Pd, Pt or Au with oxygen or a halogen, the gap in r²SCAN was typically 30 to 50% narrower than HSE06's, which may itself be too wide."], "structure": {"cell": {"a": 4.865, "c": 9.164}, "sites": [["K", "2d", "1/3", "2/3", 0.3597], ["Pt", "1a", 0, 0, 0], ["P", "2d", "1/3", "2/3", 0.818], ["O", "2d", "1/3", "2/3", 0.6521], ["O", "6g", 0.0446, 0.3496, 0.8696]], "relaxed_in": "r²SCAN", "starting_structure": "a calculated one, made by putting other elements into a structure from the Materials Project or the Crystallography Open Database and relaxing it with the learned potential PET-OMat"}, "values": {"sites": {"K": {"Vzz_1e21_V_per_m2": -1.59, "asymmetry": 0.0, "Vzz_axis": "along c (towards a neighbouring O)", "isotope": "39K", "quadrupole_coupling_size_MHz": 2.32, "highest_NQR_line_MHz": 1.16}, "Pt": {"Vzz_1e21_V_per_m2": null}, "P": {"Vzz_1e21_V_per_m2": -2.46, "asymmetry": 0.0}, "O1": {"Vzz_1e21_V_per_m2": 7.97, "asymmetry": 0.0, "isotope": "17O", "quadrupole_coupling_size_MHz": 4.93, "highest_NQR_line_MHz": 1.48}, "O2": {"Vzz_1e21_V_per_m2": 13.8, "asymmetry": 0.6, "isotope": "17O", "quadrupole_coupling_size_MHz": 8.54, "highest_NQR_line_MHz": 2.42}}}, "ground_state": {"method": "r²SCAN", "program": "dft", "energy_above_hull_meV_per_atom": 21, "magnetic_order": "none"}, "notes_on_the_results": {"notes": ["In 10²¹ V/m², Vzz comes out as −3.71 (asymmetry 0.00) at Pt. That isn't given as a value, since it's what is left of large parts that cancel, on which our codes have disagreed."]}, "run_times": {"this_property": ["r²SCAN single point with electric field gradients (13 atoms, 243 k-points): 20 s on 4 vCPUs (Intel Xeon)."]}}